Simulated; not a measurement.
{"material": "amorphous C₅₁H₄₉ at 1.536 g/cm³", "nominal_atomic_percent": {"C": 51.0, "H": 49.0}, "how_its_cells_were_made": "Learned potentials (NEPs) cooled 6 melts of about 151 atoms (starting temperature 4000 K) at 8.8 to 35 K/ps, at the stated density. Of several coolings of each, the amorphous one of lowest energy was annealed by the learned potential PET-MAD. The amorphous ones were 6 from NEP89. VASP, in r²SCAN+rVV10 without spin, then relaxed each glass's atoms at 0 K. Springs hindered gas molecules from forming while it was hot. The density is an input. So fast a quench leaves far more dangling bonds than a real film has, and the composition may really crystallise or unmix.", "remarks": ["Some of these results are doubtful; see the notes after them."], "cell": "Number 4 of 5. One cell's values scatter about the glass's.", "atoms_in_the_cell": {"C": 77, "H": 74}, "structure": {"method": "A learned potential's quench, last relaxed in r²SCAN+rVV10 by our DFT code.", "cubic_cell_side_angstrom": 10.261, "positions_angstrom": {"C": [[4.45, 2.25, 2.03], [9.56, 7.6, 6.26], [1.37, 2.08, 7.4], [6.01, 8.2, 10.21], [3.74, 1.83, 6.8], [8.16, 4.3, 3.23], [8.86, 2.27, 0.29], [8.92, 3.45, 4.02], [0.72, 0.28, 0.35], [1.47, 5.99, 2.55], [0.21, 5.67, 7.46], [2.35, 2.02, 6.3], [3.26, 2.26, 2.73], [8.52, 4.9, 2.04], [0.87, 4.48, 6.77], [4.88, 2.65, 0.62], [4.55, 5.19, 1.93], [8.89, 4.2, 8.55], [0.61, 1.22, 9.57], [7.96, 5.96, 7.19], [9.98, 3.29, 8.65], [3.24, 6.17, 0.02], [1.87, 8.97, 9.08], [6.71, 5.66, 7.74], [4.4, 5.09, 5.25], [3.91, 8.48, 4.38], [8.19, 7.01, 6.14], [9.93, 2.29, 9.63], [2.69, 6.37, 9.02], [2.37, 7.7, 8.43], [5.56, 1.68, 2.64], [1.75, 9.42, 0.24], [1.54, 9.24, 6.83], [8.78, 7.22, 1.25], [7.63, 3.01, 0.02], [4.33, 0.68, 6.01], [3.91, 5.09, 0.59], [9.05, 5.29, 7.7], [1.27, 1.02, 8.33], [0.09, 3.12, 3.72], [6.63, 10.21, 3.9], [1.61, 9.89, 8.05], [1.66, 7.76, 7.01], [6.34, 8.89, 3.98], [3.93, 3.71, 10.26], [7.69, 9.9, 9.52], [6.57, 4.75, 8.77], [3.27, 1.82, 4.07], [3.83, 8.08, 8.0], [5.6, 0.19, 6.63], [8.8, 0.1, 7.39], [9.51, 7.01, 10.21], [10.08, 0.41, 1.42], [4.89, 8.42, 2.14], [9.0, 1.35, 1.35], [6.73, 1.89, 1.89], [7.94, 0.48, 8.31], [0.33, 7.03, 6.88], [0.71, 1.91, 4.43], [0.65, 6.29, 3.78], [7.66, 3.96, 9.19], [4.4, 1.13, 4.6], [0.68, 3.27, 7.64], [7.8, 6.08, 1.53], [4.98, 8.53, 3.58], [9.04, 9.72, 3.42], [4.68, 1.39, 10.01], [5.53, 0.94, 3.81], [2.11, 2.0, 4.97], [7.92, 0.31, 3.32], [6.48, 2.67, 0.78], [2.55, 8.74, 3.89], [7.93, 1.25, 2.26], [6.83, 8.71, 9.28], [8.26, 2.86, 5.2], [10.07, 9.77, 2.52], [5.9, 8.7, 1.29]], "H": [[10.0, 5.71, 3.84], [0.61, 9.06, 2.61], [9.04, 8.96, 4.18], [5.91, 9.47, 6.29], [2.36, 9.82, 3.94], [2.87, 5.6, 8.27], [2.72, 9.76, 0.66], [8.67, 9.53, 9.86], [3.71, 1.59, 7.85], [0.4, 4.34, 5.8], [1.46, 8.58, 0.88], [5.21, 1.52, 9.07], [7.18, 4.57, 3.62], [8.98, 0.64, 6.47], [3.99, 7.96, 1.75], [2.45, 8.49, 2.84], [6.73, 9.27, 1.67], [0.22, 3.04, 2.64], [2.35, 2.66, 2.3], [8.88, 2.84, 6.1], [10.23, 7.8, 9.99], [5.07, 0.5, 0.25], [7.25, 5.87, 0.6], [4.36, 2.74, 6.69], [4.41, 8.43, 8.84], [3.44, 5.31, 4.79], [9.46, 4.64, 1.56], [5.63, 4.68, 9.27], [3.18, 7.04, 0.66], [1.77, 8.25, 4.46], [5.49, 0.14, 7.71], [3.62, 1.24, 9.81], [1.31, 9.73, 5.9], [9.69, 8.58, 5.84], [3.71, 8.9, 7.29], [4.29, 5.01, 6.33], [7.44, 7.8, 6.2], [3.94, 4.7, 2.7], [6.42, 0.87, 6.4], [8.05, 6.56, 5.15], [0.33, 7.33, 3.81], [4.34, 7.26, 7.5], [5.43, 7.31, 9.98], [7.13, 8.18, 3.75], [8.79, 7.0, 9.39], [0.68, 4.0, 3.99], [2.35, 7.3, 6.29], [4.76, 4.13, 4.87], [8.04, 1.8, 4.96], [1.22, 6.11, 4.69], [2.46, 6.42, 2.65], [7.05, 6.39, 2.26], [4.72, 6.21, 2.24], [1.93, 4.65, 6.57], [8.24, 8.16, 1.23], [0.07, 1.62, 5.27], [7.31, 3.35, 5.43], [5.1, 5.88, 5.01], [1.63, 4.92, 2.39], [7.27, 0.23, 0.06], [4.07, 8.42, 5.45], [3.56, 10.17, 6.07], [4.03, 3.73, 9.16], [1.03, 6.38, 1.64], [9.47, 7.3, 2.08], [0.68, 5.71, 8.46], [5.51, 4.67, 1.94], [7.36, 1.4, 8.21], [6.89, 8.24, 8.31], [5.84, 6.21, 7.4], [9.38, 9.47, 7.56], [2.93, 3.27, 0.13], [10.04, 6.06, 10.2], [0.68, 1.07, 3.74]]}}, "density": {"method": "It's an input.", "g_per_cm3": 1.54}, "pressure": {"method": "The static pressure at that density, in r²SCAN+rVV10 by our DFT code.", "known_error": "It was within 1.5 GPa of VASP's in 19 films. It depends on the quench, and isn't a prediction of a deposited film's stress.", "gpa": 3.8}, "thermal_conductivity": {"method": "Calculated by the harmonic theory of Allen and Feldman, in r²SCAN+rVV10 without spin, by our plane-wave PAW DFT code. That relaxed the cell's atoms again at its volume, to 0.003 eV/Å, and found its force constants by perturbation theory, at 500 eV and the k-point (¼, ¼, ¼). They were interpolated to 4×4×4 wavevectors. The long-ranged forces of the Born charges are left out in this cell, where the filled and empty levels at that k-point, which may be a defect's, lie within 0.5 eV, and the levels there are smeared by 0.05 eV. A mode's diffusivity sums its couplings to the others by the heat flux, and we gave that sum's delta function a Gaussian's standard deviation of 2.4 meV, which is four spacings of the lower half of the modes. The modes have Bose–Einstein statistics, and the structure is frozen at every temperature. Anharmonicity, the long free paths of sound waves, any electrons' heat and a film's interfaces are left out.", "known_error": "It failed its check, and can read far too low. For 17 films of silicon nitride, silicon and carbon at room temperature, it gave a median 0.7 of the measured value, and 0.4 to 1.0 for eight in ten. It told them apart no better than one constant does. Hydrogenated silicon came out at a third of the measured value, and a bulk diamond-like carbon at under a tenth. Three carbon films read 0.8 to 1.5 at room temperature, and 0.4 to 0.9 at 100 K.", "at_300_k_w_per_m_k": 0.707, "along_x_y_and_z_at_300_k_w_per_m_k": [0.781, 0.674, 0.666], "by_temperature_w_per_m_k": {"100 K": 0.309, "150 K": 0.438, "200 K": 0.544, "250 K": 0.633, "300 K": 0.707, "400 K": 0.822, "500 K": 0.903, "600 K": 0.96}}, "notes_on_the_results": {"remarks": ["At this density 1 of the 6 melts ended with a large hole, or with no network that runs through the cell in all three directions, and is left out.", "The cells together hold free molecules, which a real film might lose: 2 C2H6, 2 CH4."]}, "run_times": ["r²SCAN+rVV10 relaxation, perturbation theory and Allen–Feldman sums in our DFT code (151 atoms): 912 s on 16 vCPUs (AMD EPYC)."]}